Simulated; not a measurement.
{"formula": "Cd4TeSe3", "space_group": "P-43m", "property": "lattice thermal conductivity", "of": {"temperature_K": 300}, "method": {"name": "the phonons' Boltzmann equation with three-phonon, four-phonon and isotope scattering, and wave-like tunnelling between branches, on forces from r²SCAN+rVV10", "program": "The DFT code, phono3py 4.13 and FourPhonon 1.3, with our own scripts for the force constants", "known_error": "In our test of r²SCAN near 300 K on 44 crystals that are bonded in three dimensions, it lay typically 13% above single crystals' measured values and 50% above polycrystals', and one in ten was off by a factor of 2."}, "notes": ["The conductivity is the ordered model's. Scattering by disorder is left out, so the disordered alloy's may be several times lower, above all where it mixes unlike masses.", "The conductivity is a mean over directions, for the perfect lattice as it is at 0 K, whether or not that survives to this temperature.", "The force constants were fitted to the forces in 78 randomly displaced supercells, with Born charges found by perturbation theory with r²SCAN.", "The strongest bonds set the cubic forces' share, which says little of a loosely held atom.", "The carriers' medians are weighted by the heat that each mode carries, and that of the free path needn't be the product of the other two. These medians follow whichever modes still carry the heat, so more scattering can raise them.", "Branches are counted from the lowest at each wavevector.", "The phonons' mesh has 1,331 wavevectors, and a listed mode's share of the heat is that of all its equivalent wavevectors together. The modes nearest Γ also stand for the longer waves that the mesh misses, so their shares, and those of the lowest frequencies, depend on the mesh. The four-phonon rates are sampled at random, so the lifetime and share of a mode that is scattered mostly that way can be far off.", "Tunnelling between branches is in the conductivity, and is left out of the shares of the heat and of the medians. Tunnelling isn't calculated again for any figure in grains, with one isotope or without four-phonon scattering.", "The grains' walls are taken to scatter every phonon.", "Wavevectors q are in the reciprocal axes of the conventional cell.", "The values leave out spin–orbit coupling.", "The remaining notes are on the crystal's structure and ground state.", "Without spin–orbit coupling, a narrow gap in r²SCAN+rVV10 of a compound of Sb, Te, Hg or Tl can be too wide as well as too narrow.", "With spin–orbit coupling a gap in r²SCAN+rVV10 is usually too narrow, so it needn't be nearer the real one than the gap without."], "structure": {"cell": {"a": 6.206}, "sites": [["Cd", "4e", 0.2589, 0.2589, 0.2589], ["Te", "1a", 0, 0, 0], ["Se", "3c", 0, 0.5, 0.5]], "relaxed_in": "r²SCAN+rVV10", "starting_structure": "an ordered model of a disordered alloy, made by putting other elements into a structure from the Materials Project or the Crystallography Open Database and relaxing it with the learned potential PET-OMat"}, "values": {"conductivity_W_per_m_K": 3.8, "isotopically_pure_conductivity_W_per_m_K": 3.8, "conductivity_in_100_nm_grains_W_per_m_K": 2.1, "lattice_thermal_diffusivity_mm2_per_s": 2.8, "isochoric_heat_capacity_MJ_per_m3_K": 1.34, "heat_carriers": {"median_free_path_nm": 80, "median_speed_km_per_s": 1.7, "median_lifetime_ps": 62, "percent_of_heat_capacity_that_carries_half_the_heat": 0.98}, "frequency_below_which_heat_is_carried_cm-1": {"50%": 24, "90%": 70}, "percent_of_heat_by_frequency_cm-1": {"0 to 10": 12, "10 to 20": 22, "20 to 30": 28, "30 to 40": 13, "40 to 50": 8, "50 to 60": 4, "60 to 70": 2, "70 to 80": 2, "80 to 90": 1, "90 to 100": 2, "over 100": 5}, "percent_of_heat_by_branch": {"1": 27, "2": 28, "3": 17, "4": 1, "5": 3, "6": 3, "7 to 24": 21}, "modes_that_carry_the_most_heat": [{"branch": 3, "at": "q = (1/11, 0, 0)", "equivalent_wavevectors": 6, "frequency_cm-1": 16, "speed_km_per_s": 3.3, "lifetime_ps": 180, "percent_of_heat": 7.7}, {"branch": 3, "at": "q = (1/11, 1/11, 0)", "equivalent_wavevectors": 12, "frequency_cm-1": 24, "speed_km_per_s": 3.4, "lifetime_ps": 76, "percent_of_heat": 6.0}, {"branch": 1, "at": "q = (1/11, 0, 0)", "equivalent_wavevectors": 6, "frequency_cm-1": 8, "speed_km_per_s": 1.7, "lifetime_ps": 460, "percent_of_heat": 5.2}, {"branch": 2, "at": "q = (1/11, 0, 0)", "equivalent_wavevectors": 6, "frequency_cm-1": 8, "speed_km_per_s": 1.7, "lifetime_ps": 460, "percent_of_heat": 5.2}, {"branch": 2, "at": "q = (2/11, 1/11, 0)", "equivalent_wavevectors": 24, "frequency_cm-1": 20, "speed_km_per_s": 1.7, "lifetime_ps": 120, "percent_of_heat": 3.7}, {"branch": 2, "at": "q = (1/11, 1/11, 0)", "equivalent_wavevectors": 12, "frequency_cm-1": 14, "speed_km_per_s": 1.9, "lifetime_ps": 140, "percent_of_heat": 3.5}, {"branch": 1, "at": "q = (2/11, 1/11, 0)", "equivalent_wavevectors": 24, "frequency_cm-1": 15, "speed_km_per_s": 1.7, "lifetime_ps": 91, "percent_of_heat": 2.8}, {"branch": 2, "at": "q = (2/11, 2/11, 1/11)", "equivalent_wavevectors": 24, "frequency_cm-1": 22, "speed_km_per_s": 1.9, "lifetime_ps": 69, "percent_of_heat": 2.3}], "heat_capacity_weighted_anharmonic_linewidth_percent_of_frequency": 2.9, "cubic_forces_at_classical_thermal_displacements_percent_of_harmonic": 24, "four_phonon_percent_of_heat_carrying_phonons_scattering": 33, "tunnelling_percent_of_conductivity": 3}, "ground_state": {"method": "r²SCAN+rVV10", "program": "dft", "energy_above_hull_meV_per_atom": 11, "magnetic_order": "none"}, "notes_on_the_results": {"notes": ["The conductivity would be 63% higher without four-phonon scattering, and 1% lower in the relaxation-time approximation.", "Our own correction for the longest sound waves, which phono3py's mesh samples poorly, gives 12% of the conductivity.", "A separate calculation of its harmonic spectrum, by frozen waves, found no imaginary mode at its own wavevectors."]}, "run_times": {"this_property": ["Drawing of randomly displaced supercells: 1 s on 4 vCPUs (AMD EPYC).", "r²SCAN+rVV10 single point, 70 runs: from 7 s (32 atoms, 6 k-points) to 36 s (40 atoms, 18 k-points) on 16 vCPUs, summing to 17 min.", "r²SCAN+rVV10 single point, 12 runs (24 atoms): from 13 s (2×2×2 k-mesh) to 38 s (9 k-points) on 4 vCPUs, summing to 4.7 min.", "r²SCAN DFPT permittivity and Born charges with their ground state (8 atoms, 5×5×5 k-mesh, 7×7×7 k-mesh for the density and further k-points of its own for the field's response): 64 s on 16 vCPUs (AMD EPYC).", "phono3py and FourPhonon, phonon Boltzmann transport with three-phonon scattering and randomly sampled four-phonon processes, after a fit of force constants to given forces (8 atoms, 1,331 three-phonon q-points): 69 s on 16 vCPUs (AMD EPYC).", "Together these used 5.5 vCPU-hours."]}}